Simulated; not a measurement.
{"material": "Ti₅Si₃ on CdSe(0001)", "family": "semiconductors under one contact", "design": {"semiconductor": "CdSe", "face": "(0001)", "contact": "Ti5Si3"}, "name": "Ti₅Si₃ on CdSe(0001)", "semiconductor": "CdSe", "semiconductor_face": "(0001)", "contact": "Ti5Si3", "contact_structure": "Mn₅Si₃ type", "contact_space_group": "P6_3/mcm", "spin": "none, so any magnetic order is left out", "terminating_element": null, "segregated_element": null, "method": "Periodic cells of alternating semiconductor and contact, each with two interfaces and its own orientation of the contact, which takes the strain. The learned potential PET-MAD chose each cell's endings and arrangement. Our DFT code then relaxed all but the semiconductor's middle in r²SCAN (PAW, 480 eV). A barrier joins r²SCAN's Fermi level to the bulk's HSE06 band edges through the electrostatic potential in that middle, with spin–orbit coupling in the valence edge. It is the named face's, and the interface energy is the mean of that face's and the opposite one's. The interface energy is against the bulk semiconductor and the strained contact, whose strain energy is the learned potential's, at the chemical potentials given, and against the pure element for any added atoms. A relaxation has settled once its forces are under 0.12 eV/Å and the next step promises under 0.03 eV, or once they are under 0.35 eV/Å and two steps have gained under 0.03 eV.", "check_against_measurements": {"summary": "The calculated electron barriers were compared with 84 published values, for cleanly laid metals and a few silicides on 16 semiconductors, and their difference between two semiconductors under one contact was 0.42 eV off (root mean square), or 0.38 eV without two partly finished cases. Diamond, SiC, GaN and ZnO were then set aside, as their barriers had been 0.6 to 1.2 eV off in separate checks of changing the contact, and on the other eleven it was 0.30 eV off, against 0.58 eV for predicting none, with barriers that were 0.16 eV too low on average, and nearly 0.4 eV on ZnS, ZnTe and CdTe. The difference between two contacts on one III–V crystal was worse than predicting none, and so was that between two nitrides or other such compounds on Si or Ge. On Ge, counting a later comparison, six of the seven contacts that were calculated under 0.35 eV measure 0.49 to 0.60. The ordered alloys, InAs, GaSb, AlSb, AlP, BP, BAs, BeTe, CdSe, the polar faces of CdS, compound contacts on any of these but Si and Ge, hole barriers, interface energies and the effect of changing the face are unchecked.", "properties": {"electron barrier": {"bar": "missed, with an error in a change of 0.42 eV, against a bar of 0.40 and 1.50 for predicting no change, once two partly finished cases are counted", "least_change_taken_as_resolved": "0.45 eV"}}, "failed": {"a barrier's change between two contacts on one III–V crystal": "an error in a change of 0.22 eV, against a bar of 0.40 and 0.17 for predicting no change", "a barrier's change between two nitrides or other such compounds on Si or Ge": "an error in a change of 0.36 eV, against a bar of 0.40 and 0.26 for predicting no change"}}, "notes": ["a negative interface energy may mean that the two crystals gain by reacting, or may come from a free chemical potential's being put in the middle of its range. The barrier is that of the arrangements found, and another search could give a different one", "on this polar face the barrier is rough, as the potential's slope in the semiconductor's middle is followed in a straight line to the face", "every interface is clean and at 0 K; the search lets the outer 3 to 4 Å of each crystal mix, which for a reactive metal can take up most or all of the contact, as that may be only 11 Å thick", "the search is short and can miss the lowest arrangement, and the barriers have no image lowering or band bending", "the k-mesh is shifted to leave out the zone's centre, so states at a band's very edge aren't sampled; a negative barrier means that the Fermi level lies in the band, and its size is rough", "VASP supplied the band edges' small steps from the k-mesh to the true extrema, and the spin–orbit shift", "the search could add or remove outer atoms, so the element that meets the contact needn't be the one that usually ends this face"], "caution": "Some of these results are doubtful; see the notes after them.", "electron_barrier_eV": -0.88, "hole_barrier_eV": 2.29, "hse06_band_gap_eV": 1.41, "interface_energy_J_per_m2": -0.27, "values_are": "means over the cells", "cells_without_a_result": 0, "barrier_standard_error_eV": 0.14, "barrier_standard_error_is": "from the 0.14 eV by which such a contact's cells usually scatter", "chemical_potentials_against_the_elements_eV": {"Cd": -0.76, "Se": -0.76, "Ti": -0.65, "Si": -1.08}, "cells": [{"contact_face": "(0001)", "contact_strains_percent": [1.1, 1.1], "area_angstrom2": 49.1, "formula": "Cd19Se25Si18Ti33", "electron_barrier_eV": -0.88, "hole_barrier_eV": 2.29, "interface_energy_J_per_m2": -0.27, "rough_electron_barrier_at_the_opposite_face_eV": 0.71, "k_mesh": [4, 4, 1], "largest_force_eV_per_angstrom": 0.067, "relaxation_settled": true, "thickest_mixed_layer_angstrom": 0.8, "contact_atoms": 51, "contact_atoms_over_3.6_angstrom_from_the_semiconductors": 34, "structure_from_the_learned_potential": {"lattice_angstrom": [[0.0, 7.528, 0.0], [-6.519, -3.764, 0.0], [0.044, -2.499, 41.305]], "species": ["Ti", "Ti", "Ti", "Ti", "Ti", "Si", "Si", "Si", "Ti", "Ti", "Cd", "Se", "Se", "Se", "Se", "Se", "Se", "Cd", "Cd", "Cd", "Se", "Se", "Se", "Cd", "Cd", "Cd", "Se", "Se", "Se", "Cd", "Cd", "Cd", "Se", "Se", "Se", "Cd", "Cd", "Cd", "Se", "Se", "Se", "Cd", "Cd", "Cd", "Se", "Se", "Se", "Cd", "Cd", "Cd", "Se", "Se", "Se", "Ti", "Se", "Ti", "Ti", "Ti", "Ti", "Ti", "Si", "Si", "Si", "Ti", "Ti", "Si", "Si", "Si", "Ti", "Ti", "Ti", "Ti", "Ti", "Si", "Si", "Si", "Ti", "Ti", "Ti", "Ti", "Ti", "Si", "Si", "Si", "Ti", "Ti", "Ti", "Ti", "Ti", "Si", "Si", "Si", "Ti", "Ti", "Ti"], "cartesian_positions_angstrom": [[-0.002, 7.534, -15.188], [-4.347, 0.002, -15.188], [-0.576, 4.692, -14.079], [-2.174, 1.92, -14.08], [-3.776, 4.691, -14.078], [-4.723, 2.296, -14.079], [-6.147, -1.466, -14.078], [-2.174, -0.819, -14.079], [-4.351, 0.003, -12.358], [-0.001, 0.004, -12.357], [-2.173, 3.764, -11.738], [-4.547, -2.389, -11.683], [-6.322, 1.376, -11.684], [-2.176, 1.022, -11.684], [-0.002, 0.003, -9.405], [-4.349, 0.004, -9.405], [-2.176, 3.766, -9.106], [-6.458, -1.289, -8.413], [-2.175, 6.349, -8.414], [-4.413, 2.474, -8.412], [-6.519, -1.255, -5.757], [-2.173, 6.273, -5.757], [-4.346, 2.509, -5.757], [-4.346, 0.0, -4.877], [0.0, 0.0, -4.877], [-2.173, 3.764, -4.877], [-4.346, 0.0, -2.212], [0.0, 0.0, -2.212], [-2.173, 3.764, -2.212], [-6.519, -1.255, -1.332], [-2.173, 6.273, -1.332], [-4.346, 2.509, -1.332], [-6.519, -1.255, 1.332], [-2.173, 6.273, 1.332], [-4.346, 2.509, 1.332], [-4.346, 0.0, 2.212], [0.0, 0.0, 2.212], [-2.173, 3.764, 2.212], [-4.346, 0.0, 4.877], [0.0, 0.0, 4.877], [-2.173, 3.764, 4.877], [-6.519, -1.255, 5.757], [-2.173, 6.273, 5.757], [-4.346, 2.509, 5.757], [-6.523, -1.257, 8.508], [-2.167, 6.261, 8.435], [-4.357, 2.522, 8.435], [-2.209, 3.751, 9.267], [-4.291, 0.033, 9.24], [-0.029, 7.506, 9.277], [-4.728, -0.229, 11.878], [-2.051, 4.362, 11.912], [-5.936, 3.556, 11.916], [-0.381, 2.278, 12.101], [-2.274, 1.19, 12.939], [-4.269, 5.048, 13.134], [-6.446, 1.293, 13.138], [-2.117, 3.24, 14.472], [-0.422, 0.298, 14.473], [-3.822, 0.294, 14.55], [-6.097, -1.02, 14.558], [-2.102, 5.871, 14.637], [-4.654, 2.76, 14.639], [-4.289, -2.475, 15.754], [-6.452, 1.273, 15.756], [-2.119, 4.239, 17.049], [-6.07, 3.559, 17.05], [-4.68, -0.204, 17.091], [-0.492, 2.215, 17.042], [-3.742, 2.213, 17.092], [-2.116, -0.598, 17.092], [-4.294, 5.031, 18.348], [-6.473, 1.279, 18.348], [-6.087, -1.016, 19.618], [-4.683, 2.748, 19.631], [-2.127, 5.844, 19.633], [-0.5, 0.332, 19.621], [-3.752, 0.332, 19.632], [-2.125, 3.15, 19.622], [-4.302, 5.036, 20.907], [-6.472, 1.27, 20.908], [-2.129, 4.223, 22.176], [-6.089, 3.557, 22.177], [-4.685, -0.207, 22.182], [-0.498, 2.211, 22.185], [-3.757, 2.21, 22.191], [-2.127, -0.609, 22.191], [-4.302, 5.032, 23.47], [-6.475, 1.271, 23.47], [-6.079, -1.012, 24.756], [-4.698, 2.752, 24.757], [-2.131, 5.828, 24.757], [-0.506, 0.33, 24.713], [-3.752, 0.331, 24.714], [-2.128, 3.144, 24.712]]}, "structure_relaxed_in_r2scan": {"lattice_angstrom": [[0.0, 7.528, 0.0], [-6.519, -3.764, 0.0], [0.053, -2.498, 41.288]], "species": ["Ti", "Ti", "Ti", "Ti", "Ti", "Si", "Si", "Si", "Ti", "Ti", "Cd", "Se", "Se", "Se", "Se", "Se", "Se", "Cd", "Cd", "Cd", "Se", "Se", "Se", "Cd", "Cd", "Cd", "Se", "Se", "Se", "Cd", "Cd", "Cd", "Se", "Se", "Se", "Cd", "Cd", "Cd", "Se", "Se", "Se", "Cd", "Cd", "Cd", "Se", "Se", "Se", "Cd", "Cd", "Cd", "Se", "Se", "Se", "Ti", "Se", "Ti", "Ti", "Ti", "Ti", "Ti", "Si", "Si", "Si", "Ti", "Ti", "Si", "Si", "Si", "Ti", "Ti", "Ti", "Ti", "Ti", "Si", "Si", "Si", "Ti", "Ti", "Ti", "Ti", "Ti", "Si", "Si", "Si", "Ti", "Ti", "Ti", "Ti", "Ti", "Si", "Si", "Si", "Ti", "Ti", "Ti"], "cartesian_positions_angstrom": [[-0.011, 7.516, -15.218], [-4.342, 0.013, -15.218], [-0.544, 4.701, -14.107], [-2.171, 1.882, -14.107], [-3.797, 4.7, -14.097], [-4.708, 2.304, -14.114], [-6.149, -1.469, -14.132], [-2.177, -0.841, -14.116], [-4.365, -0.004, -12.419], [-0.005, 0.016, -12.418], [-2.158, 3.753, -11.792], [-4.542, -2.396, -11.687], [-6.302, 1.397, -11.698], [-2.189, 0.991, -11.698], [-0.006, 0.005, -9.368], [-4.353, 0.004, -9.367], [-2.173, 3.764, -9.126], [-6.466, -1.284, -8.432], [-2.179, 6.337, -8.436], [-4.405, 2.483, -8.436], [-6.519, -1.255, -5.757], [-2.173, 6.273, -5.757], [-4.346, 2.509, -5.757], [-4.346, 0.0, -4.877], [0.0, 0.0, -4.877], [-2.173, 3.764, -4.877], [-4.346, 0.0, -2.212], [0.0, 0.0, -2.212], [-2.173, 3.764, -2.212], [-6.519, -1.255, -1.332], [-2.173, 6.273, -1.332], [-4.346, 2.509, -1.332], [-6.519, -1.255, 1.332], [-2.173, 6.273, 1.332], [-4.346, 2.509, 1.332], [-4.346, 0.0, 2.212], [0.0, 0.0, 2.212], [-2.173, 3.764, 2.212], [-4.346, 0.0, 4.877], [0.0, 0.0, 4.877], [-2.173, 3.764, 4.877], [-6.519, -1.255, 5.757], [-2.173, 6.273, 5.757], [-4.346, 2.509, 5.757], [-6.505, -1.254, 8.505], [-2.175, 6.256, 8.415], [-4.356, 2.51, 8.418], [-2.207, 3.74, 9.289], [-4.279, 0.033, 9.304], [-0.033, 7.496, 9.286], [-4.729, -0.232, 11.956], [-2.034, 4.365, 11.9], [-5.947, 3.577, 11.91], [-0.375, 2.285, 12.072], [-2.275, 1.207, 12.92], [-4.268, 5.01, 13.183], [-6.46, 1.312, 13.19], [-2.127, 3.225, 14.475], [-0.458, 0.296, 14.483], [-3.81, 0.286, 14.568], [-6.106, -1.026, 14.571], [-2.098, 5.867, 14.655], [-4.671, 2.765, 14.67], [-4.294, -2.462, 15.769], [-6.46, 1.262, 15.776], [-2.124, 4.236, 17.033], [-6.062, 3.553, 17.036], [-4.678, -0.197, 17.094], [-0.49, 2.224, 17.04], [-3.732, 2.214, 17.11], [-2.117, -0.613, 17.108], [-4.283, 5.034, 18.336], [-6.478, 1.28, 18.338], [-6.096, -1.02, 19.594], [-4.693, 2.756, 19.634], [-2.125, 5.858, 19.629], [-0.513, 0.338, 19.606], [-3.773, 0.322, 19.621], [-2.126, 3.17, 19.61], [-4.299, 5.049, 20.892], [-6.479, 1.257, 20.892], [-2.129, 4.218, 22.158], [-6.082, 3.552, 22.155], [-4.682, -0.203, 22.166], [-0.489, 2.221, 22.167], [-3.748, 2.206, 22.188], [-2.131, -0.627, 22.177], [-4.299, 5.038, 23.446], [-6.477, 1.266, 23.446], [-6.07, -1.009, 24.722], [-4.71, 2.761, 24.742], [-2.125, 5.823, 24.725], [-0.528, 0.346, 24.681], [-3.752, 0.324, 24.677], [-2.121, 3.149, 24.674]]}}], "notes_on_the_results": {"notes": ["in cell 1 the two interfaces together are rich in the semiconductor's anions, as the search could choose among a face's endings and add atoms; a real contact with fewer to draw on could have another barrier", "the chemical potentials given are in the middle of the range that the two crystals allow; the search could add or remove atoms at those, as if from a reservoir, and the interface energy includes what that gained; had the two crystals been their only source, with pure elements left over, the same cells would give about 0.8 J/m², or less if those elements reacted in turn", "at electron barriers under 0.16 eV the Fermi level is inside r²SCAN's own conduction band, whose electrons may hold the barrier up", "the calculated gap is 0.2 to 0.4 eV narrower than the measured one"]}, "run_times": ["structure search with the learned potential PET-MAD (95 atoms): 470 s on 16 vCPUs (AMD EPYC).", "r²SCAN relaxation in our DFT code (95 atoms): 75 s on 16 vCPUs (AMD EPYC).", "r²SCAN single point in our DFT code (95 atoms): 320 s on 16 vCPUs (AMD EPYC)."]}